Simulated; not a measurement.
{"formula": "NiO", "space_group": "Fm-3m", "property": "the elastic constants, and the bulk, shear and Young's moduli", "method": {"name": "small strains, starting from the crystal as relaxed in MS2", "program": "VASP 6.6.1", "run_in": "MS2", "as_run": ["VASP strained the relaxed crystal, in MS2."], "in_general": "The cell is strained slightly along each independent direction, its atoms are relaxed, and the elastic constants are read from the stresses, in the ground state's own method and magnetic order. The moduli are Hill's means for a dense polycrystal at 0 K. They say how a perfect crystal gives at first, and nothing of when it yields or breaks. Our DFT code, VASP or ABINIT gives the forces and stresses, and our own scripts fit the constants to them. Outside our DFT code they also relax the atoms, and they correct VASP's stress for its cutoff."}, "notes": ["VASP strained the relaxed crystal, in MS2."], "caution": "Some of these results are doubtful; see the notes after them.", "structure": {"cell": {"a": 4.162}, "sites": [["Ni", "4a", 0, 0, 0], ["O", "4b", 0.5, 0.5, 0.5]], "relaxed_in": "MS2", "starting_structure": "a measured one from the Crystallography Open Database"}, "values": {"bulk_modulus_in_GPa": null, "shear_modulus_in_GPa": null, "Young's_modulus_in_GPa": null}, "notes_on_the_results": {"notes": ["Stiffness: no reliable result. A strained cell lies 0.4 meV per atom higher than it would if its stress were linear in the strain, so the stresses give no reliable elastic constants. That can happen where a strain lets an open shell's orbitals or spins settle into another state, or where the crystal is near an instability.", "A linear fit to the stresses all the same gives, in GPa, C₁₁ = 394, C₁₂ = 126, C₄₄ = 71.5 (atoms relaxed under strains of about 1%, averaged over magnetic domains). Hill's mean of those gives a bulk modulus of 215 GPa and a shear modulus of 92.1 GPa. These numbers may be far off, and don't count as results."]}, "run_times": {"this_calculation": ["The learned potential PET-OMat, finite-difference Hessian to precondition DFT's relaxation, 5 runs (4 atoms): 1 s each on 4 vCPUs (AMD EPYC), summing to 5 s.", "VASP, MS2 relaxation in a fixed cell for the elastic constants, 5 runs (4 atoms, 500 k-points, spin-polarised, 1 step): 1.7 to 3.5 min each on 16 vCPUs, summing to 14 min.", "Together these used 3.8 vCPU-hours."]}}